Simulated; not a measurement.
{"formula": "Ba2Pt4Zn3Ga", "space_group": "P-4m2", "property": "electric field gradients and quadrupole couplings", "method": {"name": "r²SCAN", "program": "dft", "known_error": "These runs use's own PAW data, which differ from the ground state's."}, "notes": ["The gradients are for atoms at rest. Vzz is the tensor's principal value of largest size. A coupling is the size of eQVzz/h, for the isotope's tabulated quadrupole moment Q (Stone, IAEA, INDC(NDS)-0833, 2021). A site's number counts its element's sites in the structure's order.", "Spin–orbit coupling is left out, which can move the gradients at and beside Pt. In our tests it moved some heavy elements' by next to nothing, and Bi's in Bi₂Se₃ by over half."], "caution": "Some of these results are doubtful; see the notes after them.", "structure": {"cell": {"a": 4.433, "c": 10.526}, "sites": [["Ba", "2g", 0, 0.5, 0.2427], ["Pt", "1a", 0, 0, 0], ["Pt", "1b", 0.5, 0.5, 0], ["Pt", "2g", 0, 0.5, 0.6236], ["Zn", "1c", 0.5, 0.5, 0.5], ["Zn", "2g", 0, 0.5, 0.8738], ["Ga", "1d", 0, 0, 0.5]], "relaxed_in": "r²SCAN", "starting_structure": "a calculated one from the Alexandria database"}, "values": {"sites": {"Ba": {"Vzz_1e21_V_per_m2": 2.0, "asymmetry": 0.63, "isotope": "137Ba", "quadrupole_coupling_size_MHz": 11.4, "highest_NQR_line_MHz": 6.07}, "Pt1": {"Vzz_1e21_V_per_m2": 22.0, "asymmetry": 0.0, "Vzz_axis": "along c"}, "Pt2": {"Vzz_1e21_V_per_m2": 22.7, "asymmetry": 0.0, "Vzz_axis": "along c"}, "Pt3": {"Vzz_1e21_V_per_m2": -14.2, "asymmetry": 0.34, "Vzz_axis": "along c (towards a neighbouring Zn)"}, "Zn1": {"Vzz_1e21_V_per_m2": 2.48, "asymmetry": 0.0, "isotope": "67Zn", "quadrupole_coupling_size_MHz": 7.3, "highest_NQR_line_MHz": 2.19}, "Zn2": {"Vzz_1e21_V_per_m2": -4.47, "asymmetry": 0.02, "isotope": "67Zn", "quadrupole_coupling_size_MHz": 13.2, "highest_NQR_line_MHz": 3.96}, "Ga": {"Vzz_1e21_V_per_m2": 0.04, "asymmetry": 0.0, "isotope": "69Ga", "quadrupole_coupling_size_MHz": 0.168, "highest_NQR_line_MHz": 0.084}}}, "ground_state": {"method": "r²SCAN", "program": "dft", "energy_above_hull_meV_per_atom": 45, "magnetic_order": "none"}, "notes_on_the_results": {"notes": ["By Löwdin's projections in the DFT code, Pt1's d orbitals hold 9.27 electrons, and dxy + dx²−y² − (dxz + dyz)/2 − dz² is −0.07, with z along the axis of Vzz; Pt2's d orbitals hold 9.27 electrons, and dxy + dx²−y² − (dxz + dyz)/2 − dz² is −0.07, with z along the axis of Vzz; Pt3's d orbitals hold 9.21 electrons, and dxy + dx²−y² − (dxz + dyz)/2 − dz² is −0.03, with z along the axis of Vzz. These counts move charge from anions to cations, so they compare only between sites with like neighbours, and to about 0.03 electron. A positive imbalance makes Vzz more positive, but uneven p orbitals, which aren't counted, often outweigh it.", "The gradient at Pt1, Pt2 and Pt3 is what is left of large parts that cancel.", "At Ba, Zn1, Zn2 and Ga, a coarser mesh of k-points may change the gradient by up to a quarter, or by 0.04 × 10²¹ V/m² where it is small.", "We haven't compared a gradient at Pt1, Pt2 and Pt3 with measurement, so the known error doesn't cover it."]}, "run_times": {"this_property": ["r²SCAN single point with electric field gradients (10 atoms, 1,960 k-points): 2.0 min on 4 vCPUs (Intel Xeon).", "r²SCAN single point with electric field gradients on a coarser k-mesh as a check (10 atoms, 968 k-points): 2.3 min on 4 vCPUs (Intel Xeon).", "r²SCAN single point (10 atoms, 432 k-points): 61 s on 4 vCPUs (Intel Xeon).", "Together these used 21 vCPU-minutes."]}}